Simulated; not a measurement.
{"formula": "Rb2Pd3S4", "space_group": "Fddd", "property": "electronic permittivity and Born charges", "method": {"name": "HSE06 perturbation theory, with the ions held, on the structure from r²SCAN", "program": "dft", "known_error": "In our tests of HSE06 on 19 crystals without moments, the electronic permittivity was typically 2% from the measured one, and at worst 35% too low."}, "notes": ["The indices and the reflectance, at normal incidence, hold well below the gap and above the vibrations, and the polarisability is by Clausius and Mossotti's relation. A single permittivity is a mean over directions, and the single index and the reflectance follow from the mean electronic permittivity. The principal indices are listed lowest first, and the birefringence is their spread.", "Tensors have x along a and y in the plane of a and b, and a Born tensor is that of the atom at its site's listed position, with a row for each direction of the field. An element's sites are numbered in the structure's order.", "The structure's stability wasn't tested in HSE06.", "The remaining notes are on the crystal's structure and ground state.", "The gap in r²SCAN is typically 20 to 30% too narrow, by our tests."], "caution": "Some of these results are doubtful; see the notes after them.", "structure": {"origin_choice": 2, "cell": {"a": 6.156, "b": 10.805, "c": 27.037}, "sites": [["Rb", "16g", 0.125, 0.125, 0.5459], ["Pd", "8a", 0.125, 0.125, 0.125], ["Pd", "16g", 0.125, 0.125, 0.3745], ["S", "32h", 0.1215, 0.2909, 0.0682]], "relaxed_in": "r²SCAN", "starting_structure": "a calculated one from the Materials Project"}, "values": {"electronic_permittivity": 5.5, "refractive_index": 2.34, "principal_refractive_indices": [2.019, 2.491, 2.492], "birefringence": 0.473, "reflectance_below_the_gap": 0.162, "electronic_polarisability_Å3_per_formula_unit": 32.2, "electronic_permittivity_tensor": [[6.21, 0, 0], [0, 6.21, 0], [0, 0, 4.08]], "born_charges_e": [{"site": "Rb", "mean": 1.43, "tensor": [[1.51, -0.07, 0], [-0.07, 1.42, 0], [0, 0, 1.37]]}, {"site": "Pd1", "mean": 0.6, "tensor": [[-0.38, 0, 0], [0, 1.73, 0], [0, 0, 0.46]]}, {"site": "Pd2", "mean": 0.59, "tensor": [[1.17, -0.87, 0], [-0.85, 0.17, 0], [0, 0, 0.45]]}, {"site": "S", "mean": -1.16, "tensor": [[-1.24, 0.02, -0.09], [0.02, -1.22, 0.06], [-0.11, 0.02, -1.02]]}]}, "ground_state": {"method": "r²SCAN", "program": "dft", "energy_above_hull_meV_per_atom": 0, "magnetic_order": "none"}, "notes_on_the_results": {"notes": ["Those differ slightly, which adds to the error of any difference between the runs, and can by itself fail a check.", "The field's k-mesh was a little too coarse. So HSE06's response is corrected by two thirds of the change that r²SCAN shows from that mesh to a converged one, since HSE06's electronic permittivity changed by about that share in our tests. Uncorrected, the mean electronic permittivity is 5.40.", "Where the gap without exact exchange is narrow or closed, as it is here, HSE06's electronic permittivity can be far off."]}, "run_times": {"this_property": ["HSE06 single point (18 atoms, 12 k-points): 27 s on 16 vCPUs (Intel Xeon).", "HSE06 DFPT permittivity and Born charges with their ground state (18 atoms, 12 k-points): 11 min on 32 vCPUs (Intel Xeon).", "r²SCAN DFPT permittivity and Born charges with their ground state (18 atoms, 12 k-points): 1.8 min on 16 vCPUs (Intel Xeon).", "r²SCAN DFPT permittivity and Born charges with their ground state (18 atoms, 36 k-points, further k-points of its own for the field's response): 35 s on 16 vCPUs (AMD EPYC).", "Together these used 6.7 vCPU-hours."]}}